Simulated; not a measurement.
{"material": "amorphous SiO₂/largely crystalline HfO₂ with an oxide layer of 75% Nb and 25% Dy", "family": "dipole layers between amorphous silica and largely crystalline hafnia", "design": {"dopant": "Dy", "codopant": "Nb", "share": 75}, "added_cations_1e14_per_cm2": {"Dy": 1.81, "Nb": 5.44}, "method": "Learned potentials made this structure. NEP89 quenched the two films, and PET-MAD relaxed them, and then, with every mass set to 25 u, melted the middle of the stack at 5000 K, held it at 3200 K for 4.5 ps, cooled it to 1400 K in 9 ps and then to 100 K, and relaxed it. r²SCAN in our DFT code at 500 eV (PAW, Γ point, dipole correction) then relaxed it for up to 12 steps, towards 0.12 eV/Å. Atoms tagged 0 stayed where the potentials put them, and those tagged 2 moved as one body. The undoped stacks' and crystalline oxides' values were calculated beforehand in our DFT code, with the same PAW files. A threshold shift is the vacuum step of a blank, which is the same stack with a layer of HfO₂, less this stack's. The learned potential is poor for open 4f shells, so it melted Y in place of Dy, and only the DFT relaxation tells the two apart. There Dy is trivalent, with its 4f electrons held in the core, so their levels are left out of the gap.", "check_against_measurements": "This method missed its check: for six elements, differences between mean shifts were 0.32 V off, where 0.25 was allowed and predicting no change gives 0.44. That supports a large change's direction, and not its size. The other quantities are unchecked. Measured with Dy alone, in other stacks: about −0.25 V from a 1 nm cap, of which an unknown share reached the interface (Van Elshocht et al., Journal of Vacuum Science and Technology B 27, 209, 2009). No measured shift was compared for Nb.", "limits": "There is no silicon channel, gate metal or fixed charge, and the layer was put at the interface by hand. The potentials have no explicit long-range electrostatics. PET-MAD's energies favour large dipoles more than r²SCAN's do, so it probably exaggerates differences between layers. The slab's free faces can set its gap. The melt's height is fixed by an assumed volume for each oxide, which the added thickness mostly repeats.", "note": "This is one small glass. Its step scatters from glass to glass by 0.6 to 1.2 V, depending on the layer, so only the mean of many is a prediction. A state's shares are as our DFT code divides it among the atoms, and another division would give other shares.", "caution": "Some of these results are doubtful; see the notes after them.", "zero_of_the_shifts": "The blank only adds HfO₂ to HfO₂, which should shift nothing, yet its vacuum step lies 0.26 ± 0.05 V from that of the stack with no layer, for an unknown cause. So the zero of these shifts is unsure by about that much, and those from the blank were mostly more negative than the measured ones. This layer's mean shift is negative from the blank and positive from the stack with no layer, so the calculation doesn't show which way it moves a threshold.", "threshold_shift_of_all_cells_V": {"mean": -0.151, "standard_error": 0.07, "cells": 128, "mean_from_the_stack_with_no_layer": 0.113}, "r2SCAN": {"vacuum_step_hafnia_less_silica_eV": -1.32, "slab_gap_eV": 3.651, "highest_filled_state_shares": {"Si": 0.0, "O": 0.95, "Hf": 0.04, "Nb": 0.0, "Dy": 0.0}, "lowest_empty_state_shares": {"Si": 0.01, "O": 0.32, "Hf": 0.04, "Nb": 0.63, "Dy": 0.0}, "threshold_shift_V": 0.079, "largest_force_left_eV_per_angstrom": 0.105, "dopants": {"Dy": {"effective_coordination_number": 5.23, "oxygen_bond_angstrom": 2.257, "share_of_its_oxygens_on_Si": 0.17, "share_of_its_oxygens_on_Hf": 0.33}, "Nb": {"effective_coordination_number": 4.35, "oxygen_bond_angstrom": 1.893, "share_of_its_oxygens_on_Si": 0.35, "share_of_its_oxygens_on_Hf": 0.38}}, "Si_O_Si_bridges": 43, "oxygens_on_one_Si": 10, "O_O_bonds": 0}, "structure_from_the_learned_potentials": {"cell_angstrom": [10.5, 10.5, 30.0], "elements": "Si Si O O O O Si Si O Si Si Si O O Si O O O O O Si Si Si O Si Si O O Si Si O Si O O O O O Si Si O O O O O O O O O O O Si O Si O O O Si O O O Si O O O O O O O O Si Si O O O O O Hf Hf Hf O O O Hf O O O O O Hf O Hf O Hf O O O O Hf O O Hf O Hf Hf Hf O O Hf Hf O Hf O O O O O Hf O O O O O Hf Hf Hf O Hf O Hf O O O O O O Hf O O O O O Hf O Hf O O O O O O Nb O O Nb O O O O Dy Nb O O O Nb Nb Dy Nb O O O", "tags": "11101110100010000010101010011111000100001110011001001010010111100110010111211111121212222121212112221222111211222212111221212112221111222222112111111111111111111111111111", "positions_angstrom": [[10.444, 0.611, 11.313], [8.058, 1.074, 9.339], [1.993, 5.692, 9.729], [2.651, 1.291, 7.406], [4.06, 1.026, 11.032], [6.674, 8.984, 13.198], [1.421, 8.535, 11.237], [8.625, 1.405, 6.297], [5.938, 6.88, 11.919], [2.862, 2.906, 7.337], [1.826, 6.92, 8.69], [10.411, 3.842, 6.247], [2.826, 9.304, 11.343], [6.499, 3.457, 7.57], [7.624, 4.631, 7.614], [4.256, 3.054, 6.415], [7.015, 5.874, 6.79], [8.949, 10.359, 5.874], [3.088, 8.169, 18.015], [7.37, 8.236, 5.749], [1.212, 7.438, 13.977], [3.783, 0.12, 7.444], [3.045, 4.538, 10.099], [3.461, 9.398, 6.413], [6.44, 8.373, 11.703], [7.291, 8.768, 8.955], [8.755, 1.414, 7.94], [0.31, 3.278, 18.622], [9.446, 2.992, 12.711], [7.761, 3.869, 10.424], [1.262, 1.394, 10.86], [4.16, 3.928, 14.04], [2.096, 7.242, 5.544], [6.136, 8.044, 8.065], [7.091, 1.838, 5.811], [0.588, 6.012, 14.45], [9.135, 4.276, 7.16], [0.604, 6.722, 6.031], [6.324, 7.329, 6.601], [3.176, 3.6, 8.795], [2.66, 4.403, 14.39], [1.422, 7.355, 12.353], [7.325, 2.377, 9.945], [7.843, 4.937, 9.178], [9.776, 2.42, 5.665], [7.559, 8.224, 10.481], [1.301, 8.105, 9.672], [1.421, 3.504, 6.83], [3.222, 7.095, 7.866], [9.152, 3.646, 11.258], [3.409, 7.758, 6.388], [8.639, 8.682, 7.996], [5.454, 5.391, 11.694], [4.869, 7.239, 5.879], [5.322, 9.234, 10.933], [10.0, 7.893, 5.766], [8.78, 8.806, 6.347], [9.261, 0.601, 10.264], [7.026, 10.352, 9.203], [6.7, 4.403, 11.489], [1.074, 4.477, 14.452], [4.742, 5.046, 13.077], [2.604, 3.682, 11.399], [5.224, 0.85, 7.219], [3.758, 9.966, 8.905], [0.296, 3.676, 13.287], [4.469, 5.244, 10.423], [0.204, 5.249, 5.41], [0.657, 6.54, 7.648], [4.005, 9.996, 10.497], [5.748, 2.313, 6.698], [0.241, 9.563, 11.657], [0.869, 7.941, 19.05], [3.651, 2.442, 20.613], [7.875, 2.499, 24.584], [8.482, 4.42, 16.076], [7.259, 6.072, 19.157], [4.307, 4.433, 20.599], [4.913, 7.879, 20.53], [6.047, 7.854, 18.939], [8.508, 0.826, 18.903], [2.625, 6.003, 24.578], [9.919, 7.651, 20.436], [10.317, 2.501, 24.527], [6.008, 0.688, 18.822], [7.877, 5.997, 24.579], [2.618, 9.502, 24.582], [10.27, 7.754, 22.57], [9.021, 7.75, 24.157], [7.222, 9.457, 16.828], [6.434, 9.498, 23.057], [0.93, 2.504, 20.931], [9.022, 0.748, 24.159], [6.07, 6.04, 20.901], [7.548, 4.245, 22.768], [0.912, 9.599, 20.979], [8.914, 9.469, 20.504], [3.769, 0.75, 24.157], [5.021, 0.748, 22.572], [7.55, 0.746, 22.771], [2.239, 2.387, 19.096], [5.021, 7.748, 22.57], [3.769, 7.751, 24.154], [3.771, 4.25, 24.159], [9.968, 0.781, 20.441], [6.218, 9.576, 20.881], [6.216, 2.29, 20.913], [1.185, 6.003, 23.051], [7.464, 9.457, 18.961], [8.809, 5.901, 20.648], [6.435, 5.997, 23.056], [7.549, 7.75, 22.769], [5.021, 4.249, 22.574], [10.272, 0.75, 22.571], [0.88, 0.722, 18.96], [10.318, 6.002, 24.524], [2.101, 6.272, 18.849], [9.248, 1.83, 16.058], [3.423, 0.621, 18.754], [2.299, 7.754, 22.763], [2.3, 0.753, 22.766], [1.896, 1.005, 13.466], [6.434, 2.496, 23.057], [7.338, 2.446, 19.246], [1.182, 9.503, 23.052], [2.559, 4.367, 19.483], [4.79, 0.72, 20.461], [10.313, 9.503, 24.527], [1.186, 2.502, 23.054], [2.624, 2.502, 24.583], [9.821, 1.379, 12.65], [3.683, 2.884, 17.569], [0.85, 5.954, 20.743], [3.562, 6.412, 20.307], [5.06, 9.498, 24.525], [9.022, 4.247, 24.155], [5.066, 2.498, 24.531], [5.067, 6.002, 24.53], [7.87, 9.499, 24.59], [2.3, 4.252, 22.768], [6.622, 2.719, 17.217], [10.019, 4.19, 20.456], [10.272, 4.248, 22.569], [2.045, 9.607, 19.297], [2.676, 7.582, 14.791], [0.7, 3.728, 15.846], [0.378, 8.693, 14.433], [4.661, 9.661, 15.83], [3.608, 9.435, 20.609], [0.374, 5.805, 17.704], [3.104, 8.77, 16.194], [8.168, 3.071, 13.696], [6.439, 1.146, 15.132], [10.025, 4.285, 17.214], [6.359, 5.711, 17.321], [8.532, 7.637, 18.835], [1.902, 10.112, 16.342], [5.098, 3.893, 15.377], [0.286, 0.263, 14.763], [4.927, 4.546, 17.204], [4.116, 2.477, 13.378], [8.478, 4.261, 18.761], [8.685, 10.163, 14.584], [7.784, 2.702, 15.562], [7.02, 9.836, 14.995], [4.92, 1.191, 16.962], [2.755, 1.877, 12.088], [3.493, 5.672, 17.359], [8.849, 2.554, 20.708], [5.602, 4.176, 19.135]]}, "structure_after_r2SCAN": {"cell_angstrom": [10.5, 10.5, 30.0], "elements": "Si Si O O O O Si Si O Si Si Si O O Si O O O O O Si Si Si O Si Si O O Si Si O Si O O O O O Si Si O O O O O O O O O O O Si O Si O O O Si O O O Si O O O O O O O O Si Si O O O O O Hf Hf Hf O O O Hf O O O O O Hf O Hf O Hf O O O O Hf O O Hf O Hf Hf Hf O O Hf Hf O Hf O O O O O Hf O O O O O Hf Hf Hf O Hf O Hf O O O O O O Hf O O O O O Hf O Hf O O O O O O Nb O O Nb O O O O Dy Nb O O O Nb Nb Dy Nb O O O", "tags": "11101110100010000010101010011111000100001110011001001010010111100110010111211111121212222121212112221222111211222212111221212112221111222222112111111111111111111111111111", "positions_angstrom": [[10.478, 0.637, 11.274], [8.059, 1.072, 9.338], [1.981, 5.697, 9.729], [2.651, 1.291, 7.406], [4.11, 1.073, 10.947], [6.77, 8.955, 13.168], [1.46, 8.576, 11.214], [8.625, 1.405, 6.297], [5.939, 6.899, 11.835], [2.862, 2.906, 7.337], [1.826, 6.92, 8.69], [10.411, 3.842, 6.247], [2.856, 9.365, 11.344], [6.499, 3.457, 7.57], [7.624, 4.631, 7.614], [4.256, 3.054, 6.415], [7.015, 5.874, 6.79], [8.949, 10.359, 5.874], [3.133, 8.226, 17.905], [7.37, 8.236, 5.749], [1.311, 7.482, 13.941], [3.783, 0.12, 7.444], [3.048, 4.555, 10.078], [3.461, 9.398, 6.413], [6.478, 8.38, 11.68], [7.291, 8.768, 8.955], [8.755, 1.414, 7.94], [0.277, 3.32, 18.491], [9.485, 3.032, 12.648], [7.76, 3.866, 10.411], [1.3, 1.398, 10.791], [4.207, 3.93, 13.934], [2.096, 7.242, 5.544], [6.136, 8.044, 8.065], [7.091, 1.838, 5.811], [0.709, 6.056, 14.438], [9.135, 4.276, 7.16], [0.604, 6.722, 6.031], [6.324, 7.329, 6.601], [3.176, 3.6, 8.795], [2.699, 4.324, 14.325], [1.471, 7.389, 12.315], [7.32, 2.374, 9.941], [7.843, 4.937, 9.178], [9.776, 2.42, 5.665], [7.593, 8.23, 10.466], [1.34, 8.134, 9.655], [1.421, 3.504, 6.83], [3.222, 7.095, 7.866], [9.178, 3.662, 11.192], [3.409, 7.758, 6.388], [8.639, 8.682, 7.996], [5.46, 5.411, 11.634], [4.869, 7.239, 5.879], [5.359, 9.276, 10.951], [10.0, 7.893, 5.766], [8.78, 8.806, 6.347], [9.268, 0.603, 10.256], [7.026, 10.352, 9.203], [6.7, 4.406, 11.475], [1.123, 4.501, 14.399], [4.71, 5.116, 13.008], [2.605, 3.712, 11.383], [5.224, 0.85, 7.219], [3.758, 9.966, 8.905], [0.3, 3.769, 13.22], [4.485, 5.248, 10.358], [0.204, 5.249, 5.41], [0.657, 6.54, 7.648], [4.046, 10.025, 10.484], [5.748, 2.313, 6.698], [0.277, 9.595, 11.645], [0.879, 8.0, 18.901], [3.623, 2.511, 20.455], [7.843, 2.568, 24.428], [8.471, 4.478, 15.929], [7.249, 6.153, 19.01], [4.279, 4.492, 20.448], [4.888, 7.939, 20.371], [6.052, 7.92, 18.795], [8.503, 0.9, 18.777], [2.593, 6.073, 24.422], [9.917, 7.707, 20.278], [10.284, 2.571, 24.371], [6.003, 0.754, 18.671], [7.845, 6.067, 24.424], [2.586, 9.572, 24.426], [10.238, 7.824, 22.415], [8.989, 7.82, 24.001], [7.338, 9.478, 16.74], [6.402, 9.568, 22.901], [0.914, 2.563, 20.777], [8.99, 0.817, 24.003], [6.047, 6.11, 20.747], [7.515, 4.315, 22.612], [0.907, 9.68, 20.817], [8.92, 9.533, 20.364], [3.736, 0.819, 24.001], [4.988, 0.818, 22.417], [7.518, 0.816, 22.615], [2.226, 2.458, 18.93], [4.989, 7.817, 22.414], [3.736, 7.821, 23.998], [3.739, 4.32, 24.003], [9.969, 0.862, 20.283], [6.199, 9.641, 20.731], [6.185, 2.363, 20.762], [1.153, 6.073, 22.895], [7.473, 9.524, 18.854], [8.788, 5.964, 20.503], [6.403, 6.067, 22.9], [7.516, 7.819, 22.613], [4.988, 4.318, 22.418], [10.24, 0.819, 22.416], [0.871, 0.779, 18.787], [10.285, 6.072, 24.368], [2.106, 6.332, 18.677], [9.258, 1.916, 16.013], [3.423, 0.694, 18.613], [2.266, 7.823, 22.607], [2.268, 0.822, 22.61], [1.947, 1.084, 13.424], [6.402, 2.565, 22.901], [7.329, 2.516, 19.115], [1.15, 9.572, 22.896], [2.536, 4.431, 19.318], [4.772, 0.789, 20.306], [10.28, 9.572, 24.371], [1.153, 2.571, 22.898], [2.591, 2.572, 24.427], [9.893, 1.432, 12.607], [3.688, 2.957, 17.418], [0.832, 6.015, 20.599], [3.54, 6.47, 20.157], [5.027, 9.568, 24.369], [8.99, 4.316, 23.999], [5.033, 2.568, 24.375], [5.035, 6.072, 24.374], [7.838, 9.568, 24.434], [2.267, 4.321, 22.612], [6.613, 2.779, 17.094], [10.004, 4.263, 20.308], [10.239, 4.317, 22.413], [2.045, 9.672, 19.145], [2.804, 7.626, 14.679], [0.723, 3.739, 15.771], [0.488, 8.739, 14.427], [4.81, 9.658, 15.758], [3.599, 9.504, 20.461], [0.356, 5.843, 17.584], [3.225, 8.813, 16.083], [8.185, 3.087, 13.599], [6.492, 1.158, 15.05], [9.99, 4.332, 17.083], [6.359, 5.765, 17.176], [8.537, 7.699, 18.698], [2.085, 10.216, 16.204], [5.169, 3.899, 15.252], [0.368, 0.318, 14.735], [4.929, 4.599, 17.057], [4.224, 2.494, 13.244], [8.461, 4.328, 18.62], [8.76, 10.244, 14.507], [7.786, 2.734, 15.452], [7.106, 9.85, 14.925], [4.919, 1.248, 16.82], [2.793, 1.899, 12.012], [3.496, 5.737, 17.181], [8.832, 2.634, 20.567], [5.576, 4.242, 18.986]]}, "notes_on_the_results": {"known_limit": "Where our DFT code holds a lanthanide's 4f shell in the core, it uses pslibrary's PAW files with an added f projector. That projector was set by agreement with VASP, so a repeat in VASP isn't wholly independent. "}, "run_times": ["melt and quench of 2 cells with the learned potential PET-MAD, 64 runs (170 atoms): 2,602 to 6,623 s each on 4 vCPUs (AMD EPYC, Intel Xeon).", "r²SCAN relaxation in our DFT code, 128 runs (170 atoms): 112 to 731 s each on 16 vCPUs (AMD EPYC, Intel Xeon).", "HSE06 single point in our DFT code, 4 runs (170 atoms): 587 to 910 s each on 16 vCPUs (AMD EPYC, Intel Xeon)."]}